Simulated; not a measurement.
{"material": "amorphous Si₅₀Sr₂₇Al₂₃ oxide", "nominal_atomic_percent": {"Al": 8.8, "O": 61.76, "Si": 19.12, "Sr": 10.33}, "how_its_cells_were_made": "The learned potential PET-MAD-S 1.6 cooled 6 melts of about 99 atoms (starting temperature 3800 to 4300 K) at 83 to 95 K/ps, with its pressure corrected to DFT's, to 45% of their starting temperature, and then to 300 K in a few ps. VASP, in r²SCAN+rVV10 without spin, then relaxed each glass's atoms and volume at 0 K. Springs kept the hot anions from pairing. So fast a quench leaves more disorder than a real glass has, and the composition may really crystallise or unmix.", "cell": "Number 5 of 6. One cell's values scatter about the glass's.", "atoms_in_the_cell": {"Al": 10, "O": 63, "Si": 19, "Sr": 10}, "structure": {"method": "A learned potential's quench, last relaxed in r²SCAN+rVV10 by our DFT code.", "cubic_cell_side_angstrom": 11.136, "positions_angstrom": {"Al": [[8.97, 1.08, 5.61], [10.79, 1.31, 2.95], [3.46, 1.09, 0.05], [5.31, 2.8, 9.43], [2.94, 4.07, 10.33], [7.24, 6.91, 1.44], [1.24, 10.27, 9.93], [11.13, 4.1, 9.59], [9.33, 9.74, 3.98], [9.99, 0.92, 8.55]], "O": [[6.45, 7.05, 9.35], [5.18, 7.49, 6.93], [5.52, 2.06, 7.81], [4.1, 4.65, 1.91], [0.13, 10.91, 8.86], [2.85, 2.82, 3.34], [9.91, 6.23, 4.84], [2.78, 2.97, 8.95], [6.15, 10.86, 1.6], [2.01, 0.99, 7.44], [4.51, 9.05, 3.8], [7.71, 9.53, 3.33], [1.63, 4.12, 5.43], [7.54, 8.38, 7.3], [7.13, 3.95, 3.11], [5.55, 6.82, 1.76], [1.3, 10.15, 5.9], [10.52, 5.97, 2.21], [0.13, 2.88, 3.62], [7.04, 2.79, 9.79], [4.92, 1.28, 10.34], [6.94, 1.34, 3.48], [9.26, 9.43, 5.69], [10.11, 8.04, 7.66], [10.77, 5.42, 8.35], [10.02, 1.81, 1.47], [4.79, 0.34, 5.93], [8.9, 10.54, 8.07], [8.62, 2.7, 4.97], [7.53, 1.83, 0.96], [8.14, 6.78, 2.91], [5.93, 2.78, 5.32], [3.18, 6.97, 2.52], [4.92, 5.92, 4.22], [9.0, 2.5, 8.01], [2.65, 7.66, 5.01], [0.52, 7.52, 9.72], [10.27, 8.39, 3.37], [1.02, 9.64, 0.44], [2.95, 2.74, 0.63], [2.06, 9.18, 2.84], [9.73, 0.34, 4.05], [10.57, 1.05, 6.54], [2.47, 9.21, 9.24], [5.49, 9.36, 8.8], [9.53, 3.82, 10.29], [7.37, 0.75, 6.31], [3.01, 6.93, 10.35], [0.27, 2.44, 8.92], [7.19, 8.58, 0.84], [9.1, 7.0, 9.76], [2.12, 0.73, 10.09], [3.22, 10.9, 1.21], [1.3, 4.66, 10.6], [7.59, 5.73, 0.2], [1.65, 1.41, 5.01], [8.76, 10.65, 1.23], [7.87, 4.94, 8.67], [9.13, 0.94, 10.17], [4.63, 4.28, 10.04], [4.92, 2.0, 2.03], [1.01, 0.36, 2.46], [2.16, 7.12, 7.66]], "Si": [[7.72, 6.12, 9.78], [2.13, 7.59, 9.18], [10.41, 6.94, 8.84], [8.96, 9.18, 7.25], [8.35, 3.42, 9.18], [9.74, 6.81, 3.34], [4.53, 6.01, 2.69], [7.15, 2.84, 4.22], [1.75, 10.31, 1.7], [1.56, 2.93, 4.39], [8.94, 1.01, 0.59], [6.13, 8.06, 8.09], [3.72, 3.12, 2.02], [1.0, 0.53, 6.24], [1.76, 1.76, 8.82], [6.4, 1.31, 1.97], [7.45, 9.85, 1.77], [3.16, 8.22, 3.62], [5.87, 1.46, 6.34]], "Sr": [[1.16, 6.85, 0.96], [10.25, 4.2, 6.07], [0.43, 7.93, 5.67], [9.01, 4.13, 1.62], [4.71, 8.5, 11.05], [6.86, 0.29, 9.07], [6.47, 7.76, 4.75], [3.54, 5.65, 6.24], [3.53, 9.51, 6.94], [3.78, 0.3, 3.84]]}}, "density": {"method": "The volume that VASP's r²SCAN+rVV10 gave after the learned potential's quench.", "known_error": "It was 4% from the measured density (root mean square) in 45 oxide glasses and dense films.", "g_per_cm3": 3.23}, "thermal_conductivity": {"method": "Calculated by the harmonic theory of Allen and Feldman, in r²SCAN+rVV10 without spin, by our plane-wave PAW DFT code. That relaxed the cell's atoms again at its volume, to 0.003 eV/Å, and found its force constants by perturbation theory, at 500 eV and Γ. They were interpolated to 4×4×4 wavevectors, with the long-ranged forces of the Born charges. A mode's diffusivity sums its couplings to the others by the heat flux, and we gave that sum's delta function a Gaussian's standard deviation of 1.3 meV, which is four spacings of the lower half of the modes. The modes have Bose–Einstein statistics, and the structure is frozen at every temperature. Anharmonicity, the long free paths of sound waves, any electrons' heat and a film's interfaces are left out.", "known_error": "It usually reads low, and it failed its check on films. For about 55 bulk oxide glasses at room temperature, it gave a median 0.8 of the measured value, and 0.65 to 1.1 for eight in ten. About a quarter of those were measured as diffusivities, which we multiplied by our own heat capacities. For 19 oxide and nitride films the median was 0.8 too, but that range was 0.5 to 1.6, and it predicted the changes between one laboratory's films no better than assuming none. In–Zn and In–Ga–Zn oxides read 0.45 to 0.75, and no oxide of Hf or Zr could be checked. Other temperatures are nearly unchecked, and the cold values can be much lower still, as Si₃N₄'s was at 100 K.", "cautions": ["Some of these results are doubtful; see the notes after them."], "at_300_k_w_per_m_k": 0.796, "along_x_y_and_z_at_300_k_w_per_m_k": [0.772, 0.786, 0.83], "by_temperature_w_per_m_k": {"100 K": 0.416, "150 K": 0.565, "200 K": 0.668, "250 K": 0.741, "300 K": 0.796, "400 K": 0.87, "500 K": 0.915, "600 K": 0.944}, "notes_on_the_results": {"cautions": ["In this cell, some interpolated modes away from Γ are imaginary, and are left out."]}}, "dielectric_response": {"method": "Perturbation theory in r²SCAN+rVV10 by our DFT code, on a shifted 2×2×2 mesh, with the ions' part from the harmonic modes at Γ. One soft mode can dominate that part in a cell.", "known_error": "These weren't themselves checked against measurements. In 356 oxide cells both constants were a median 2% above those of a method in VASP, whose static constant erred by about 25% against measured oxides. That one was 1.6 to 1.8 times too high for five of nine films with much La or Zr, and only 0.4 to 0.6 of the four highest measured constants, those of Nb₂O₅, SrTa₂O₆, LaLuO₃ and a bismuth borate.", "electronic_dielectric_constant": 2.6, "static_dielectric_constant": 8.85, "mean_born_charges_e": {"Al": 2.73, "O": -1.76, "Si": 3.1, "Sr": 2.44}}, "run_times": ["r²SCAN+rVV10 relaxation, perturbation theory with a field and Allen–Feldman sums in our DFT code (102 atoms): 523 s on 16 vCPUs (AMD EPYC)."]}